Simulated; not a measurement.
{"formula": "Pb2Te3", "space_group": "C2/c", "property": "point defect", "of": {"defect": "Pb vacancy"}, "method": {"name": "r²SCAN+rVV10 supercell at one k-point, searched from several starting structures in PBEsol, corrected for its size, and set against HSE06's band edges", "program": "VASP 6.6.1, with our DFT code for the band edges and the permittivity, and pydefect 0.10.1 for the correction"}, "notes": ["Charges from +2 to −2 were calculated, in a supercell of 50 atoms whose images lie 11.7 Å apart. There, at one mean-value k-point, away from Γ, VASP relaxed eleven defect structures with PBEsol, and then, with r²SCAN+rVV10, the best at each charge that the defect held. A relaxation stops, often at its first step in the second functional, once it is predicted to gain under 4 meV more in the first or 8 meV in the second, and that gain is counted. One that runs out of steps may have up to 50 meV left. The size correction (after Kumagai and Oba) uses a static permittivity taken as 48 to 128 by axis. In our DFT code's perturbation theory with r²SCAN a polar vibration is too near zero in frequency to fix the permittivity, and that vibration is taken as real and very soft.", "Two or more of the vacancy's holes can bond the anions around it in many ways, and the search began from few of those. In our tests on cations' vacancies a wider one lowered some states by over 1 eV, and changed the stable charges of 25 of 38, mostly by adding a positive one low in the gap. So at the charges that hold that many holes the energy may be too high, and a stable charge or a level may be missing or wrong. Whether a charge more positive than −1 is stable isn't known, since that turns on an energy that this method can't give.", "The remaining notes are on the crystal's structure and ground state.", "The ground state's two gaps alone don't show whether spin–orbit coupling has inverted the bands.", "Without spin–orbit coupling, the gap in r²SCAN+rVV10 of a compound of Pb, Bi or Po can be far wider than the real one, as it is in PbTe and Bi₂Te₃.", "With spin–orbit coupling a gap in r²SCAN+rVV10 is usually too narrow, unless the bands are inverted, so it needn't be nearer the real one than the gap without."], "caution": "Some of these results are doubtful; see the notes after them.", "values": {"host_band_gap_eV": 0.82, "stable_charges": [-1, -2], "further_charges_may_be_stable": true, "transition_levels": [{"charges": "-1/-2", "above_valence_band_eV": null, "below_conduction_band_eV": null}], "formation_energy_with_fermi_level_at_valence_band_top_eV": {"-1": null, "-2": 0.67}, "formation_energy_with_fermi_level_in_mid_gap_eV": -0.15, "growth_for_these_energies": {"favours_the_defect": "most", "chemical_potentials_from_elements_at_0_K_eV": {"Pb": -0.98}, "in_equilibrium_with": ["the phases into which the crystal would decompose, in its place", "elemental Te", "solid PbTe from the Materials Project"]}}, "structure": {"cell": {"a": 10.851, "b": 6.929, "c": 9.531, "beta": 108.24}, "sites": [["Pb", "8f", 0.1175, 0.1962, 0.1204], ["Te", "4e", 0, 0.8515, 0.25], ["Te", "8f", 0.166, 0.4003, 0.4332]], "relaxed_in": "r²SCAN+rVV10", "starting_structure": "a calculated one from the Alexandria database"}, "ground_state": {"method": "r²SCAN+rVV10", "program": "our DFT code", "energy_above_hull_meV_per_atom": 78, "magnetic_order": "none"}, "notes_on_the_results": {"notes": ["Aligned by the mean electrostatic potential, HSE06's valence-band top lies 0.15 eV below r²SCAN+rVV10's, and its conduction-band bottom 0.10 eV above r²SCAN+rVV10's, whose gap is 0.58 eV with the supercell's settings. These values leave out spin–orbit coupling, which narrows the ground state's gap by 0.33 eV. Unless it is said below, a deep level stays put while those edges move, so its depth changes by that edge's shift.", "The level (−1/−2) isn't settled: at a charge of −1, its hole might trap itself in so polar a crystal, and no distortion that would trap it was calculated. It isn't known whether the defect can turn positive.", "At a charge of −2, its 6 nearest Te (at first 3.14 to 3.44 Å away) move by up to 0.3 Å outwards and 0.2 Å inwards, and 4 atoms have between them formed 2 Te–Te bonds of 3.24 to 3.31 Å.", "These energies put the crystal 78 meV per atom above its competing phases of other formulas, so it is taken as level with them, which narrows the chemical potentials' range or fixes them.", "These further numbers aren't settled. With a calculated band mass of 0.27 free-electron masses, a hydrogen-like model would bind the hole at a charge of −1 by under 0.01 eV.", "These numbers aren't settled, and are only for information. With the Fermi level at the valence-band top, the formation energy came out at 0.67 eV or less at a charge of 0 and 0.67 eV or less at −1. A bound isn't a run's energy, but that of the next charge with a weakly bound carrier added.", "With the Fermi level less than 0.49 eV below the conduction-band bottom its energy is below zero, so it would form until it had pushed the Fermi level back. No growth is in equilibrium with so unstable a crystal. Its own atoms' chemical potentials are on average 0.08 eV higher than those that are used, and one element's may be many times that, which would shift the formation energies, but not the levels."], "on_the_method": {"known_error": "This sort of defect wasn't checked systematically, but donors' levels deeper than 0.1 eV were 0.4 eV from measured ones on average, and anion vacancies' 0.6 eV; formation energies were 0.5 eV off for Schottky and Frenkel pairs, nearly all in halides, and a like calculation of neutral oxygen vacancies was 0.8 eV off."}}, "run_times": {"this_property": ["Our DFT code, r²SCAN single point, 2 runs (10 atoms): 8 s (30 k-points) and 19 s (120 k-points) on 4 vCPUs (AMD EPYC).", "Our DFT code, r²SCAN single point with band energies, 3 runs (10 atoms, 72 k-points): from 9 s (bands at 44 k-points) to 14 s (bands at 130 k-points) on 16 vCPUs (AMD EPYC), summing to 32 s.", "Our DFT code, r²SCAN single point with band energies (10 atoms, 72 k-points, bands at 21 k-points): 14 s on 4 vCPUs (AMD EPYC).", "Our DFT code, HSE06 single point with band energies (10 atoms, 48 k-points, bands at 9 k-points): 3.7 min on 16 vCPUs (AMD EPYC).", "Our DFT code, r²SCAN single point with band energies (10 atoms, 63 k-points, bands at 4 k-points): 14 s on 4 vCPUs (AMD EPYC).", "Our DFT code, r²SCAN DFPT Γ-point phonons, permittivity and Born charges with their ground state (10 atoms, 120 k-points, further k-points of its own for the field's response): 3.3 min on 16 vCPUs (AMD EPYC).", "Our DFT code, r²SCAN DFPT Γ-point phonons with their ground state (10 atoms, 486 k-points): 3.8 min on 16 vCPUs (AMD EPYC).", "pydefect, finite-size charge corrections, 9 runs: 2 to 3 s each on 4 vCPUs (AMD EPYC), summing to 21 s.", "Its runs, timed or not, include those on the perfect crystal, and any on an element, but not those behind its hull of competing phases."]}}